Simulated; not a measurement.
{"step": "Al(N(CH3)2)(CH3)2* → Al(CH3)2* + N(CH3)2*", "face": "Mo(110)", "about": "Part of a network of reactions for the thermal atomic layer deposition of Mo on itself. The slab was cut from the crystal at rev-vdW-DF2's lattice (a = 3.149 Å), and is 6.7 Å thick, with its lowest 50% of atoms held. In rev-vdW-DF2's tests of this slab with Cl, CO and an adatom, a finer k-mesh than the energies' moved an energy of adsorption by up to 0.03 eV (1.5%), a wider cell (where the site was the same) by 0.02 eV (0.8%), and more held layers by 0.02 eV (0.9%), where the percentages are of those energies' mean size. ", "method": "Plane-wave PAW DFT in our DFT code. rev-vdW-DF2 made the structures and vibrations, from starts that learned potentials proposed, and r²SCAN+rVV10, optB88-vdW and RPBE are single points on those structures. optB88-vdW is close kin to rev-vdW-DF2, so their agreement shows little, and RPBE has no dispersion, so it binds large fragments too weakly. A star marks what is adsorbed. Each fragment is alone in its cell on a clean face, where a film that grows is crowded and rough. Energies are electronic, with no zero-point energy unless they say so. The slab is Mo64, with its lowest 32 atoms held, in a cell of 1.12 nm² by 25 Å, with a dipole correction. Its k-mesh is 2×2 shifted for structures and 3×3 for energies, which are extrapolated from a Gaussian smearing of 0.2 eV. Each energy had a search for lower electronic states. rev-vdW-DF2's also tested for a magnet, and the other methods have spin only where it found one. Wavenumbers are with the slab held still, so by the reduced mass the stretch of a bond to one of its atoms is too low, by up to about half where that atom is much the lighter. Reactants and products are each at their lowest found, and apart, from runs that aren't among those timed here. Free molecules and solids were relaxed in rev-vdW-DF2 too, in cells and meshes of their own, and each method has one cutoff for them and the slab. Atoms count as bonded within 1.22 times the sum of their covalent radii plus 0.1 Å, and hollows of different stacking aren't told apart.", "search": "The learned potential PET-MAD began 18 scans and 40 guesses with the bonds half made, and refined the lowest, which it also tried at 24 other places. Another learned potential climbed from 32 copies of the lowest tops. DFT tried 4 of the lowest paths, and a lower one may exist. Moves between sites and conformers are taken to be faster than the step. One calculator jumped between all these structures, which is the likely cause of any warning on its trajectory's energy.", "known_errors": ["Against 15 barriers of small molecules on Ru, Rh, Ir and NiAl, derived from measurements (three are those of functionals that match molecular beams, one of them RPBE), the mean absolute error was 0.41 eV (46% of the mean size) in rev-vdW-DF2, 0.50 (55%) in r²SCAN+rVV10, 0.35 (39%) in optB88-vdW and 0.16 (18%) in RPBE. On average rev-vdW-DF2 put the 7 from the gas 0.56 eV (77%) too low, the 5 splittings on the surface 0.29 eV (31%) too low and the 3 recombinations 0.28 eV (22%) too high. In rev-vdW-DF2, 29 differences between them of over 0.2 eV (0.87 on average) were 58% off, and 86% had the right sign. So rev-vdW-DF2 missed our pass mark (0.2 eV and 25%, with differences under 50% off and 85% right in sign). RPBE met it. Trends between faces are barely tested. No measured case had a halogen, a precursor or a large ligand, or was on Mo or a silicide.", "In all 26 whole reactions that were checked against tabulated enthalpies (of metal halides, carbonyls and RuO₄), all four methods put the way from the gaseous precursor to the film too far uphill, by a mean 1.6 to 1.9 eV a molecule (47% to 57% of the mean size). Their spread doesn't show this error, and how it's shared among the steps is unknown.", "A random 162 steps were searched again on PET-MAD alone, about three times as hard and from another seed. In rev-vdW-DF2 its top was over 0.1 eV lower (about 14% of a typical barrier) in 24, and that much higher in 11. Only 10 of the lower ones were converged saddles that lead to the products, and those were at most 0.5 eV lower.", "As a test of the program alone, VASP made r²SCAN+rVV10 single points on the same structures for 1099 steps of smaller fragments without spin. Its barriers differed from our DFT code's by a mean 0.004 eV (0.6% of their mean size), and by at most 0.03."], "outcome": "The top is a saddle that was converged on DFT's forces, with a negative curvature along its mode. DFT relaxations from its two sides gave the structures before and after it. Those could stop at 0.05 eV/Å, so either may be a shelf and no true minimum.", "top_above_the_reactants_eV": {"rev-vdW-DF2": 0.42, "r²SCAN+rVV10": 0.45, "optB88-vdW": 0.43, "RPBE": 0.41, "range": "0.04 eV, 9% of their mean size (0.03 eV without RPBE)"}, "top_above_the_free_molecule_eV": {"rev-vdW-DF2": -2.02, "r²SCAN+rVV10": -2.31, "optB88-vdW": -1.98, "RPBE": -0.45, "range": "1.86 eV, 110% of their mean size (0.33 eV without RPBE)", "signs": "agree"}, "reaction_energy_eV": {"rev-vdW-DF2": -0.02, "r²SCAN+rVV10": 0.01, "optB88-vdW": 0.02, "RPBE": -0.15, "range": "0.17 eV, of values near zero (0.04 eV without RPBE)", "signs": "too near zero to tell"}, "rates": {"about": "By transition-state theory, at kT/h over the highest in free energy of the top and the two sides, with no tunnelling, diffusion or count of equivalent paths. Where two fragments meet, a constant is per site, and is to be multiplied by both coverages. The adsorbate's atoms vibrate harmonically on a rigid slab, with imaginary modes and those under 50 cm⁻¹ raised to that, which understates the entropy of what is loosely bound.", "°C": [200, 300, 400], "forward": {"rev-vdW-DF2_zero_point_change_to_the_top_eV": -0.01, "rev-vdW-DF2_prefactor_over_the_top_at_300_°C_per_s": "3.2e+12", "log10_rate_constant_per_s": {"rev-vdW-DF2": [8.1, 8.9, 9.4], "r²SCAN+rVV10": [7.8, 8.6, 9.2], "optB88-vdW": [7.9, 8.8, 9.3], "RPBE": [8.2, 9.0, 9.5], "range": [0.4, 0.4, 0.3], "range_without_RPBE": [0.3, 0.3, 0.2]}}, "backward": {"rev-vdW-DF2_zero_point_change_to_the_top_eV": 0.03, "rev-vdW-DF2_prefactor_over_the_top_at_300_°C_per_s": "2.9e+11", "log10_rate_constant_per_s": {"rev-vdW-DF2": [6.5, 7.4, 7.9], "r²SCAN+rVV10": [6.6, 7.4, 8.0], "optB88-vdW": [6.8, 7.6, 8.2], "RPBE": [5.2, 6.3, 7.0], "range": [1.6, 1.3, 1.2], "range_without_RPBE": [0.3, 0.2, 0.3]}}, "from_the_gas": {"about": "Of an ideal gas that is trapped at every collision, and then either leaves or takes this step, on 15 sites a nm².", "collisions_per_site_and_s_at_10_Pa": [8000.0, 7300.0, 6700.0], "log10_chance_per_collision": {"rev-vdW-DF2": [0.0, 0.0, 0.0], "r²SCAN+rVV10": [0.0, 0.0, 0.0], "optB88-vdW": [0.0, 0.0, 0.0], "RPBE": [-2.0, -2.8, -3.3], "range": [2.0, 2.8, 3.3], "range_without_RPBE": [0.0, 0.0, 0.0]}}}, "in_rev-vdW-DF2": {"apart": {"Al(N(CH3)2)(CH3)2*": "Al to 3 Mo; C to 1 Mo; N to 1 Mo", "Al(CH3)2*": "Al to 4 Mo; C to 1 Mo", "N(CH3)2*": "N to 2 Mo"}, "along_the_path": {"before": {"eV_against_the_top_on_the_structures_mesh": -0.41, "parting_Al1–N14_Å": 1.96, "bonded": "Al to 3 Mo; C to 1 Mo; N to 1 Mo"}, "top": {"eV_against_the_top_on_the_structures_mesh": 0.0, "parting_Al1–N14_Å": 2.37, "bonded": "Al to 3 Mo; C to 1 Mo; N to 2 Mo"}, "after": {"eV_against_the_top_on_the_structures_mesh": -0.31, "parting_Al1–N14_Å": 3.38, "bonded": "Al to 3 Mo; C to 1 Mo; N to 2 Mo"}}, "at_the_top": {"bonds_to_the_slab_Å": {"Al1–Mo(s)": [2.72, 2.78, 2.79], "C6–Mo(s)": [2.51], "N14–Mo(s)": [2.23, 2.64]}, "own_bonds_Å": {"Al1–C2": 1.97, "Al1–C6": 2.07, "Al1–N14": 2.37, "C10–N14": 1.48, "N14–C15": 1.49}, "bader_charge_e": -0.35, "bader_charges_e": {"Al1": 1.72, "C2": -0.69, "C6": -0.74, "C10": 0.28, "N14": -1.2, "C15": 0.28}, "work_function_eV": {"clean": 4.84, "with_it": 4.16}, "d_band_centre_of_the_bonded_atoms_when_clean_eV": -0.21, "largest_move_of_a_slab_atom_Å": 0.17, "wavenumbers_cm-1": "177i 75 80 92 113 156 160 183 191 212 221 245 245 257 269 290 340 468 477 529 599 623 643 680 871 989 1057 1083 1100 1167 1170 1201 1299 1364 1372 1385 1395 1398 1406 1419 1430 1440 2645 2822 2878 2887 2907 2920 2935 2947 2952 2988 2999 3016", "structure_Å": "Al1 0.00 0.00 2.28; C2 -0.49 0.88 3.98; H3 0.11 0.53 4.84; H4 -0.40 1.98 3.92; H5 -1.54 0.64 4.19; C6 -0.19 -2.03 2.64; H7 0.73 -2.29 3.19; H8 -0.40 -2.95 2.02; H9 -1.03 -2.00 3.34; C10 2.86 -0.52 2.81; H11 2.69 -1.49 2.30; H12 3.96 -0.41 2.93; H13 2.43 -0.60 3.83; N14 2.28 0.62 2.08; C15 2.52 1.83 2.91; H16 2.06 2.71 2.44; H17 2.07 1.70 3.92; H18 3.60 2.00 3.04; Mo(s) -1.38 0.81 0.01; Mo(s) -0.54 -1.75 0.17; Mo(s) 1.35 0.82 0.07; Mo(s) 4.00 0.75 0.08"}}, "notes": ["No barrier was sought between the gas and its adsorbed state."], "run_times": ["a search for a fragment's poses with the learned potential PET-MAD (82 atoms): 497 s on 16 vCPUs (Intel Xeon).", "a search for a step's saddles with the learned potential PET-MAD (82 atoms): 893 s on 16 vCPUs (AMD EPYC).", "rev-vdW-DF2 search for a saddle and its ends in our DFT code, with the learned potential PET-MAD choosing the steps, 2 runs (82 atoms): 648 to 817 s each on 16 vCPUs (AMD EPYC, Intel Xeon).", "rev-vdW-DF2 relaxation of a slab in our DFT code (64 atoms): 29 s on 16 vCPUs (AMD EPYC).", "rev-vdW-DF2 single point on a slab in our DFT code, with a search for lower electronic states, 3 runs (64 to 82 atoms): 20 to 281 s each on 16 vCPUs (AMD EPYC).", "r²SCAN+rVV10 single point on a slab in our DFT code, with a search for lower electronic states, 2 runs (64 to 82 atoms): 166 to 583 s each on 16 vCPUs (AMD EPYC, Intel Xeon).", "optB88-vdW single point on a slab in our DFT code, with a search for lower electronic states, 2 runs (64 to 82 atoms): 41 to 50 s each on 16 vCPUs (AMD EPYC).", "RPBE single point on a slab in our DFT code, with a search for lower electronic states, 2 runs (64 to 82 atoms): 45 to 131 s each on 16 vCPUs (AMD EPYC, Intel Xeon).", "searches for saddles and their ends with a learned potential, and not DFT (82 atoms): 17 s on one shared H100.", "rev-vdW-DF2 force constants of an adsorbate by finite differences in our DFT code, 3 runs (82 atoms): 633 to 2,201 s each on 16 vCPUs (AMD EPYC, Intel Xeon)."]}